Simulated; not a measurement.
{"property": "capture of carriers at a defect's level", "host": "wurtzite AlN", "formula": "AlN", "space_group": "P6_3mc", "defect": "S on a site of N", "symbol": "S_N", "level": "(+1/0)", "series": ["Capture at the levels of S_N in wurtzite AlN", "Capture at the (+1/0) level of S_N in wurtzite AlN, alone and with a neighbouring defect", "Capture at the (+1/0) level of defects on a site of N in wurtzite AlN", "Capture at the (+1/0) level of S on an anion's site, in several hosts"], "method": "Every value is calculated by DFT, and not measured, in our plane-wave PAW DFT code. Each is under its method's name: the screened hybrid HSE06; DD-r²SCAN, which is r²SCAN with a share of 1/ε∞ = 0.236 of unscreened exact exchange; the middle-range hybrid HISS; or plain r²SCAN, whose gap is too narrow. The cell has 160 sites, on r²SCAN's lattice, with one mean-value k-point and smooth cutoffs centred on 480 eV (HSE06 and HISS) and 510 eV (DD-r²SCAN and r²SCAN). Each charge's start came from a search of many sites, shapes and spins in r²SCAN and HSE06, on an earlier build. HSE06 relaxed those starts. To find two states that a downhill path joins, one charge's structure is then given the other charge and relaxed. Each method relaxed both states at those spins, and followed each along the line through the minima, with closed shells kept unpolarised. Lower electronic states were searched for at both minima's structures, and not at the other points. The points take a looser SCF tolerance than the default, which moved a test's energy by under 0.2 meV. Where the carrier leaves its orbital on the defect, the difference of the two curves is extended as a straight line. Levels have Kumagai and Oba's correction (Phys. Rev. B 89, 195205), and count from that method's own band edges. The ions beyond the cell are added, as a second vibration that a point charge displaces, to the relaxation energies, Huang–Rhys factors, light, barriers and cross-sections. Cross-sections follow Alkauskas, Yan and Van de Walle (Phys. Rev. B 90, 075202), on each method's anharmonic curves. All take HSE06's electron–phonon coupling with the bands within 26 meV of the edge, uncorrected for the cell's charge, and a point charge's Sommerfeld factor at HSE06's harmonic mean mass. That analysis is by our own code. There is no spin–orbit coupling, dispersion term, vibrational entropy or narrowing of the gap by vibrations.", "lab_check": {"result": "This kind missed most of the marks that were set before it was compared with measurements. Only its levels passed. The figures are HSE06's, mostly for Si, Ge and GaN, and no gate oxide or silicon nitride was checked.", "levels": "Passed in HSE06 and DD-r²SCAN, and missed in the other two. 55 of 57 were found, and missed by 0.13 eV on average (10% of the gap), and by up to 0.67. DD-r²SCAN's missed by 0.13, HISS's by 0.18 and r²SCAN's by 0.28. Differences within a host missed by 0.14 eV, which is 90% of their mean size, though those over 0.2 eV had the right sign in 93% of pairs. The only three in oxides (Ga₂O₃ and ZnO) were all about 0.4 eV too shallow (34 to 71% of their depth). HSE06's gaps of GaN and AlN are 8% too narrow, and the other hybrids' 5 to 16% too wide. Oxides' gaps may be further off.", "relaxation_energies": "Missed. 20 were too large by 0.17 eV on average (53% of the measured mean), as an offset and not a factor, and the other hybrids' were larger still. In GaN about 0.07 eV of that comes from how the measured ones are defined. Changes within a host were good to 28%, and those over 0.1 eV had the right sign in 96% of pairs. Ten phonon energies were 37% too low, largely as they leave out the ions beyond the cell.", "light": "Missed. All 16 energies were too low, by 0.45 eV on average (17%; DD-r²SCAN's missed by 12% and HISS's by 11%) and by up to 1.3 in ZnO, though changes over 0.2 eV within a host all had the right sign. Ten widths in GaN were within 11% on average, but their order was unreliable.", "cross_sections": "Missed badly. 30 of 44 got a value. The 16 that release under three times their relaxation energy were off by a median factor of 10, and by up to 10⁵. The other 14 were off by a median factor of about 6,000, and by up to 10¹⁰ or more, nearly all too low, as were all 7 at attractive centres.", "barriers": "Missed. The cross-sections' own had a value for only 11, which missed by 0.02 eV on average, or as much as their size. Of the 16 classical barriers on the curves, 8 were under 0.1 eV, and the rest were 0.12 to 2.3 eV. So a high barrier or a small cross-section here doesn't show that the real capture is slow."}, "known_error": "A random sample, of 69 levels of 25 defects, was repeated in HSE06 in a cell about twice as large, at one k-point. In gaps over 2 eV the levels moved by 0.3% of the gap on average, the relaxation energies by 1.5% of their mean and the barriers by 5% of theirs. In narrower gaps those were 1.3%, 7% and 27%, the last mostly in a few cases. Cross-sections typically moved under twofold, but at worst by over 10⁵ (in Ge). By the later, fuller set of those repeats, about one in nine distances between the minima, and one in seven Huang–Rhys factors, moved by 10% or more. Searching 26 crossings in all coordinates changed their barriers by about 20% of their mean, and lowered 5 by over 0.1 eV. In a small cell, VASP's HSE06 repeated 172 sums of the two relaxation energies to 0.3% of their mean in the wider gaps, and to 0.5% in the narrower. In one more it ended in another electronic state, and was 55% higher. A barrier that rests on an extended curve is rough. Searching 61 defects again, with three times the random moves, found a lower state at 7 of their 183 stable charges (4%).", "definitions": "Q is the mass-weighted distance along the straight line from the higher charge's minimum (x = 0) to the lower's (x = 1). A charge's relaxation energy is its energy at the other's structure above its own minimum. Its phonon energy is from the cell's curvature along Q about that minimum, and its Huang–Rhys factor counts the phonons in its relaxation. A barrier on the curves is the least classical energy at which the two states meet, with the carrier at its band's edge. Tunnelling or a crossing off the line can make a real activation energy far lower, and a repulsive centre's field adds to it. Marcus's is (released − λ)²/4λ, for the mean relaxation energy λ, where the two are within twofold. A capture is inverted if it releases more than the final charge's relaxation energy. Light's energies are vertical ones, between the level and that band's edge. They're given where they lie in the gap and both charges keep the carrier on the defect, and don't show that it glows. A width is at half height, for a Gaussian. It takes one vibration along the line for all those in the cell, and so is narrower than they would give wherever soft and stiff ones both take part. A cross-section is for direct capture by many phonons alone, into one final structure, and is the coefficient over √(3kT/m), with the density-of-states mass. It leaves out capture through excited or hydrogen-like states, other vibrations, Auger capture and light, so a real one can be far larger. The carrier is taken to be in its band, though many oxides trap holes by themselves. A host's atom between the sites, with an empty site beside it, has sometimes just swung aside by about 1 Å, with its bonds whole. A small v is a vacancy.", "band_gap_eV": {"HSE06": 5.59, "DD-r²SCAN": 6.65, "HISS": 6.62, "r²SCAN": 4.91}, "level_above_valence_band_eV": {"HSE06": 5.29, "DD-r²SCAN": 5.79, "HISS": 5.88, "r²SCAN": 4.66}, "distance_between_the_minima_u½Å": {"HSE06": 1.87, "DD-r²SCAN": 1.88, "HISS": 1.87, "r²SCAN": 1.88}, "longest_move_of_an_atom_Å": {"HSE06": 0.21, "DD-r²SCAN": 0.21, "HISS": 0.21, "r²SCAN": 0.21}, "part_of_each_relaxation_energy_from_ions_beyond_the_cell_eV": 0.2, "states": [{"charge": 1, "net_spin_μB": 0, "structure_in_HSE06": "One S lies on a 4-fold site of N, with 4 Al at 2.21 to 2.26 Å.", "relaxation_energy_eV": {"HSE06": 1.4, "DD-r²SCAN": 1.51, "HISS": 1.53, "r²SCAN": 1.4}, "phonon_energy_meV": {"HSE06": 53, "DD-r²SCAN": 55, "HISS": 56, "r²SCAN": 53}, "Huang_Rhys_factor": {"HSE06": 24.0, "DD-r²SCAN": 25.0, "HISS": 26.0, "r²SCAN": 24.0}}, {"charge": 0, "net_spin_μB": 1, "structure_in_HSE06": "One S lies on a 4-fold site of N, with 4 Al at 2.21 to 2.31 Å.", "relaxation_is_a_rough_one_from_an_extended_curve_in": "HSE06, DD-r²SCAN, HISS and r²SCAN", "relaxation_energy_eV": {"HSE06": 1.23, "DD-r²SCAN": 1.28, "HISS": 1.31, "r²SCAN": 1.21}, "phonon_energy_meV": {"HSE06": 54, "DD-r²SCAN": 57, "HISS": 58, "r²SCAN": 54}, "Huang_Rhys_factor": {"HSE06": 21.0, "DD-r²SCAN": 21.0, "HISS": 21.0, "r²SCAN": 21.0}}], "electron_capture": {"reaction": "S_N(+1) + e⁻ → S_N(0)", "centre": "attractive", "energy_released_eV": {"HSE06": 0.3, "DD-r²SCAN": 0.85, "HISS": 0.74, "r²SCAN": 0.25}, "barrier_rests_on_an_extended_curve_in": "HSE06, DD-r²SCAN, HISS and r²SCAN", "barrier_on_the_curves_eV": {"DD-r²SCAN": 0.04, "HISS": 0.08}, "Marcus's_barrier_eV": {"HSE06": 0.19, "DD-r²SCAN": 0.05, "HISS": 0.08, "r²SCAN": 0.21}, "absorbed_light_that_frees_the_carrier_eV": {"HSE06": 1.7, "DD-r²SCAN": 2.36, "HISS": 2.27, "r²SCAN": 1.65}, "doubts_on_the_cross_section": "An attractive centre often captures much faster through its hydrogen-like states. A value over 1.4e-13 cm² passes what s-wave scattering allows at 300 K, so it only shows that the capture is very fast.", "direct_multiphonon_cross_section_at_300_K_cm²": {"HSE06": 3.3e-15, "DD-r²SCAN": 6e-13, "HISS": 2e-13, "r²SCAN": 1.7e-15}, "its_range_among_the_hybrids_in_decades": 2.3, "in_HSE06": {"coupling_eV_per_u½Å": 0.25, "coupling_taken_at": "S_N(0)", "Sommerfeld_factor_at_300_K": 11.0, "coefficient_at_300_K_cm³_per_s": 7.1e-08, "cross_section_cm²": {"150 K": 9.6e-16, "450 K": 8.5e-15}, "its_activation_energy_near_300_K_eV": 0.06}}, "hole_capture": {"reaction": "S_N(0) + h⁺ → S_N(+1)", "centre": "neutral", "energy_released_eV": {"HSE06": 5.29, "DD-r²SCAN": 5.79, "HISS": 5.88, "r²SCAN": 4.66}, "barrier_on_the_curves_eV": {"HSE06": "over 2.5", "DD-r²SCAN": "over 2.5", "HISS": "over 2.5", "r²SCAN": "over 2.5"}, "Marcus's_barrier_eV": {"HSE06": "over 2.5", "DD-r²SCAN": "over 2.5", "HISS": "over 2.5", "r²SCAN": 2.15}, "emitted_light_eV": {"HSE06": 3.89, "DD-r²SCAN": 4.29, "HISS": 4.35, "r²SCAN": 3.26}, "its_width_at_0_K_eV": {"HSE06": 0.7, "DD-r²SCAN": 0.72, "HISS": 0.74, "r²SCAN": 0.69}, "doubts_on_the_cross_section": "In HSE06 the capture releases over three times its relaxation energy, where one vibration gives far too little, and other routes usually take over.", "direct_multiphonon_cross_section_at_300_K_cm²": {"HSE06": "under 1e-24", "DD-r²SCAN": "under 1e-24", "HISS": "under 1e-24", "r²SCAN": "under 1e-24"}, "in_HSE06": {"coupling_eV_per_u½Å": 0.026, "coupling_taken_at": "S_N(0)", "Sommerfeld_factor_at_300_K": 1.0}}, "agreement_between_methods": {"the_level_lies": {"in the gap's upper half": "HSE06, DD-r²SCAN, HISS and r²SCAN"}, "the_lower_barrier_on_the_curves_is": {"the electron's": "HSE06, DD-r²SCAN, HISS and r²SCAN"}, "the_electron's_capture_is": {"not inverted": "HSE06, DD-r²SCAN, HISS and r²SCAN"}, "the_hole's_capture_is": {"inverted": "HSE06, DD-r²SCAN, HISS and r²SCAN"}, "range_of_λ_among_the_hybrids_as_percent_of_its_mean": 8}, "atoms_in_HSE06": {"orbital_that_takes_the_carrier": "By Löwdin's projections at x = 0.5 and one k-point, which can make like atoms differ, it has 24% on Al1 (mostly p), 10% on Al8 (mostly p), 9% on Al9 (mostly p), 6% on N1 (mostly p) and 6% on N2 (mostly p), and 12% on the half of the atoms that is furthest from the defect.", "bonds_and_near_distances_that_change_most_Å_from_+1_to_0": ["Al1–S1 2.208 → 2.311", "Al8–N4 1.863 → 1.933", "Al9–N5 1.866 → 1.933", "Al6–N1 1.898 → 1.854", "Al7–N2 1.898 → 1.855", "Al5–N1 1.910 → 1.867"], "columns": "atom | place at x = 0, in Å from the defect's middle | move to x = 1, in Å | moments at x = 0 and 1, in μB | Bader charges likewise", "nearest_atoms": ["S1 | 0.00 0.00 0.00 | 0.08 0.05 0.05 | 0.00 0.00 | -1.71 -1.71", "Al1 | 1.80 1.04 0.75 | 0.18 0.10 0.06 | 0.00 0.23 | 2.46 1.97", "Al2 | -1.79 1.04 0.76 | 0.02 -0.01 -0.01 | 0.00 0.00 | 2.46 2.46", "Al3 | 0.00 -2.08 0.75 | 0.01 0.03 -0.01 | 0.00 0.00 | 2.46 2.46", "Al4 | 0.00 0.00 -2.26 | 0.01 0.01 0.06 | 0.00 0.00 | 2.47 2.47", "N1 | 3.15 0.01 0.06 | 0.00 -0.08 -0.06 | 0.00 0.07 | -2.48 -2.53", "N2 | 1.58 2.74 0.06 | -0.06 0.04 -0.06 | 0.00 0.06 | -2.48 -2.53", "Al5 | 3.12 0.01 -1.85 | 0.00 -0.02 -0.02 | 0.00 0.01 | 2.48 2.48", "Al6 | 3.11 -1.80 0.65 | 0.00 -0.01 -0.01 | 0.00 0.01 | 2.49 2.48", "Al7 | 0.00 3.60 0.66 | -0.01 0.00 -0.01 | 0.00 0.01 | 2.48 2.48", "Al8 | 4.70 0.90 0.65 | -0.10 0.06 0.03 | 0.00 0.12 | 2.48 2.46", "Al9 | 3.14 3.63 0.65 | 0.00 -0.11 0.03 | 0.00 0.12 | 2.48 2.46", "N3 | 4.67 2.69 0.06 | 0.07 0.04 -0.06 | 0.00 0.06 | -2.48 -2.52", "N4 | 6.21 -0.01 0.05 | -0.04 0.02 0.02 | 0.00 0.00 | -2.48 -2.48", "N5 | 3.12 5.40 0.06 | 0.00 -0.05 0.02 | 0.00 0.00 | -2.48 -2.48"]}, "curves_in_HSE06": {"columns": "x | Q in u½Å | the cell's energy in eV above its own minimum, of S_N(+1) | of S_N(0). Brackets mark a point that the curve leaves out, as one charge's electrons are changing their state there or before it, and a dash one that wasn't obtained.", "points": ["-1.51 | -2.82 | 2.599 | (3.189)", "-1.10 | -2.06 | 1.398 | (2.022)", "-0.72 | -1.34 | 0.597 | (1.247)", "-0.34 | -0.64 | 0.138 | (0.802)", "0.00 | 0.00 | 0.000 | (0.638)", "0.25 | 0.47 | 0.074 | (0.503)", "0.50 | 0.93 | 0.296 | 0.266", "0.75 | 1.40 | 0.670 | 0.072", "1.00 | 1.87 | 1.197 | 0.000", "1.35 | 2.53 | 2.208 | 0.163", "1.67 | 3.12 | 3.389 | 0.614", "2.00 | 3.73 | 4.880 | 1.412", "2.34 | 4.36 | 6.712 | 2.612"]}, "host_crystal": {"primitive_cell_Å": ["3.1071 0.0000 0.0000", "-1.5536 2.6908 0.0000", "0.0000 0.0000 4.9789"], "supercell_matrix": [[-4, 0, 0], [1, -2, 2], [2, 5, 0]], "nearest_image_Å": 12.4, "means_over_directions_in_r²SCAN": {"optical_permittivity": 4.24, "static_permittivity": 8.23, "mean_longitudinal_optical_phonon_meV": 113}, "masses_of_one_band_and_valley_in_HSE06": {"electron": {"density_of_states": 0.3, "harmonic_mean": 0.3}, "hole": {"density_of_states": 1.6, "harmonic_mean": 0.64}}}, "run_times": ["HSE06 relaxation and search for lower electronic states in our DFT code, 3 runs (160 atoms): 17 to 22 s each on one H100.", "HSE06 in our DFT code: both charges' relaxations, the points of both curves, and the searches for lower electronic states (160 atoms): 140 s on one H100.", "HSE06 relaxation of the perfect supercell, and band edges in the primitive cell, in our DFT code (160 atoms): 16 s on one H200.", "HSE06 electron–phonon couplings with the band edges in our DFT code (160 atoms): 59 s on one H100.", "DD-r²SCAN in our DFT code: both charges' relaxations, the points of both curves, and the searches for lower electronic states (160 atoms): 143 s on one H100.", "DD-r²SCAN relaxation of the perfect supercell, and band edges in the primitive cell, in our DFT code (160 atoms): 17 s on one H200.", "HISS in our DFT code: both charges' relaxations, the points of both curves, and the searches for lower electronic states (160 atoms): 197 s on one H100.", "HISS relaxation of the perfect supercell, and band edges in the primitive cell, in our DFT code (160 atoms): 34 s on one H200.", "r²SCAN in our DFT code: both charges' relaxations, the points of both curves, and the searches for lower electronic states (160 atoms): 455 s on 32 vCPUs (AMD EPYC 9755).", "r²SCAN relaxation of the perfect supercell, and band edges in the primitive cell, in our DFT code (160 atoms): 12 s on one H200."]}